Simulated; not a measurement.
{"formula": "YbMn4Al8", "space_group": "I4/mmm", "property": "magnetic moments under pressure", "method": {"name": "r²SCAN, from cells of slightly less and more volume with the shape and atoms relaxed, at 0 K", "program": "dft", "known_error": "In our tests of r²SCAN on three strongly magnetic metals, the net moment's fall with pressure was within 12% of the measured one in two of them, but three times too small in YFe₂, and in 29 crystals whose d ln m/d ln V was 1 or more, another meta-GGA found no magnetic order in half, and typically differed by a factor of two in the rest."}, "notes": ["The values leave out spin–orbit coupling.", "The remaining notes are on the crystal's structure and ground state.", "r²SCAN binds trivalent Yb too weakly, by about 0.6 eV for each Yb atom beyond its usual error, and divalent YbCl₂ by 0.4, in our tests against measurement. It also puts Yb's filled 4f levels too high, which narrows the gap of a compound of divalent Yb or closes it.", "r²SCAN can give a metal moments that are too large, or that the real one lacks, and can choose the wrong order."], "caution": "The crystal's structure or ground state is in some doubt; see the notes after the results.", "structure": {"cell": {"a": 8.892, "c": 5.09}, "sites": [["Yb", "2a", 0, 0, 0], ["Mn", "8f", 0.25, 0.25, 0.25], ["Al", "8i", 0.3414, 0, 0], ["Al", "8j", 0.2789, 0.5, 0]], "relaxed_in": "r²SCAN", "starting_structure": "a calculated one from the Materials Project"}, "values": {"log_moment_slope_with_log_volume": 1.43, "hydrostatic_bulk_modulus_GPa": 88.8}, "ground_state": {"method": "r²SCAN", "program": "dft", "energy_above_hull_meV_per_atom": 1, "magnetic_order": "antiferromagnetic"}, "notes_on_the_results": {"notes": ["With 2% less and more volume (steps of 0.02 in ln V), and the shape and atoms relaxed, in the same magnetic order, the pressure changes by +1.86 and −1.69 GPa, which is a bulk modulus of 88.8 GPa. Each 1% of volume changes a by 0.31% and c by 0.38%.", "The integral of the spin density's size, which is 1.02 μB per atom, changes by −2.91% when squeezed and by +2.83% when stretched, so d ln m/d ln V is 1.43.", "The remaining notes are on the crystal's structure and ground state.", "A non-collinear magnetic order, of which none was calculated, is likely to be lower.", "Against the structure on which the magnetic orders were first compared, the lowest one's relaxation strains the crystal by up to 2.3%.", "Spin–orbit coupling takes the ground state's density of states at the Fermi level from 0.56 to 0.77 per eV per atom. So large a change may come from a sharp peak, and is then unreliable."]}, "run_times": {"this_property": ["r²SCAN relaxation in a fixed cell, 4 runs (26 atoms, 250 k-points, spin-polarised): from 97 s (1 step) to 2.4 min (3 steps) on 16 vCPUs (AMD EPYC), summing to 8.8 min.", "r²SCAN relaxation in a fixed cell (26 atoms, 250 k-points, spin-polarised, 2 steps): 2.5 min on 32 vCPUs (AMD EPYC).", "r²SCAN relaxation in a fixed cell, with its SCF unconverged (26 atoms, 250 k-points, spin-polarised): 2.6 min on 16 vCPUs (AMD EPYC).", "Together these used 4.4 vCPU-hours."]}}